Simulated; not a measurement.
{"formula": "Ag2InGaTe4", "space_group": "I-42m", "property": "band gap", "method": {"name": "HSE06, without phonons or spin–orbit coupling, but for the values that name the coupling", "program": "dft", "known_error": "In our tests on 80 compounds of Cu or Ag, HSE06 missed the measured gap by 0.35 eV on average, and was usually too narrow."}, "notes": ["The change that spin–orbit coupling makes to the gap is from HSE06 made self-consistent with it."], "values": {"band_gap_eV": 0.65, "gap_type": "direct", "valence_top_at": "Γ", "conduction_bottom_at": "Γ", "least_direct_gap_eV": 0.65, "band_gap_with_spin_orbit_eV": 0.4, "least_direct_gap_with_spin_orbit_eV": 0.4}, "measured": ["Measured on AgGa0.5In0.5Te2 (alloy, I-42d): band gap 1.14 eV (film, optical absorption).", "Measured on AgGa0.5In0.5Te2 (alloy, I-42d): band gap 1.12 eV (film, 295 K, optical absorption edge).", "Measured on AgGa0.5In0.5Te2 (alloy, I-42d): band gap 1.16 eV (film, 295 K, optical absorption edge)."], "structure": {"cell": {"a": 6.248, "c": 13.008}, "sites": [["Ag", "4d", 0, 0.5, 0.25], ["In", "2a", 0, 0, 0], ["Ga", "2b", 0, 0, 0.5], ["Te", "8i", 0.2372, 0.2372, 0.3763]], "relaxed_in": "r²SCAN+rVV10", "starting_structure": "a calculated one from the Alexandria database"}, "ground_state": {"method": "r²SCAN+rVV10", "program": "dft", "energy_above_hull_meV_per_atom": 18, "band_gap_eV": 0.2, "band_gap_with_spin_orbit_eV": 0.0, "magnetic_order": "none"}, "notes_on_the_results": {"notes": ["The remaining notes are on the crystal's structure and ground state.", "Another structure of this formula, one from the Materials Project in space group I-4, lies 17 meV per atom below the crystal."]}, "run_times": {"this_property": ["HSE06 single point with band energies, 4 runs (8 atoms): from 56 s (32 k-points, bands at 1 k-point) to 2.7 min (75 k-points, bands at 2 k-points) on 16 vCPUs, summing to 6.3 min.", "HSE06 single point, 2 runs (8 atoms): 26 s (32 k-points) and 1.8 min (75 k-points) on 16 vCPUs (Intel Xeon).", "HSE06+SOC single point (8 atoms, 75 k-points): 25 min on 16 vCPUs (Intel Xeon).", "HSE06+SOC single point with band energies (8 atoms, 75 k-points, bands at 3 k-points): 6.2 min on 32 vCPUs (AMD EPYC).", "Together these used 12 vCPU-hours."]}}